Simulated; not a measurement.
{"formula": "YMn4P2", "space_group": "P4_2/mnm", "property": "magnetic moments under pressure", "method": {"name": "r²SCAN, from cells of slightly less and more volume with the shape and atoms relaxed, at 0 K", "program": "dft", "known_error": "In our tests of r²SCAN on three strongly magnetic metals, the net moment's fall with pressure was within 12% of the measured one in two of them, but three times too small in YFe₂, and in 29 crystals whose d ln m/d ln V was 1 or more, another meta-GGA found no magnetic order in half, and typically differed by a factor of two in the rest."}, "notes": ["r²SCAN can give V, Cr or Mn moments that are too large, or that the real metal lacks, and may then make it far too soft. In one test, on ten metals in which a third or more of the atoms were of those elements and had at least 1 μB, three bulk moduli were 24 to 43% below the measured ones, and the rest within 18%.", "The remaining notes are on the crystal's structure and ground state.", "r²SCAN can give a metal moments that are too large, or that the real one lacks, and can choose the wrong order."], "structure": {"cell": {"a": 7.351, "c": 3.778}, "sites": [["Y", "2a", 0, 0, 0], ["Mn", "8i", 0.1579, 0.5869, 0], ["P", "4f", 0.2894, 0.2894, 0]], "relaxed_in": "r²SCAN", "starting_structure": "a calculated one, made by putting other elements into a structure from the Materials Project or the Crystallography Open Database and relaxing it with the learned potential PET-OMat"}, "values": {"log_moment_slope_with_log_volume": 1.39, "hydrostatic_bulk_modulus_GPa": 85.0}, "ground_state": {"method": "r²SCAN", "program": "dft", "energy_above_hull_meV_per_atom": 25, "magnetic_order": "antiferromagnetic"}, "notes_on_the_results": {"notes": ["With 2% less and more volume (steps of 0.02 in ln V), and the shape and atoms relaxed, in the same magnetic order, the pressure changes by +1.80 and −1.60 GPa, which is a bulk modulus of 85.0 GPa. Each 1% of volume changes a by 0.40% and c by 0.21%.", "The integral of the spin density's size, which is 1.93 μB per atom, changes by −2.81% when squeezed and by +2.75% when stretched, so d ln m/d ln V is 1.39.", "The remaining notes are on the crystal's structure and ground state.", "The crystal's relaxation began in space group Pnnm with 14 atoms in the primitive cell, and ended within 0.03 Å of the higher symmetry of space group P4_2/mnm."]}, "run_times": {"this_property": ["r²SCAN relaxation in a fixed cell, 6 runs (14 atoms, 450 k-points, spin-polarised): from 33 s (1 step) to 80 s (4 steps) on 16 vCPUs (AMD EPYC), summing to 6.1 min."]}}